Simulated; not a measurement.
{"series": "one dangling bond's passivants (at H109, a dangling bond on Ge, backed by two Ge and one Si) in a stack of SiO₂ on relaxed Si₀.₂₅Ge₀.₇₅(001), by the passivant", "what_changes": "the passivant", "about": "These values are gathered from the members' own records, and the series may have further members that aren't given here. A pair of members is compared in the methods that have both. The methods disagree on it if two put it in opposite orders, each by more than any stated margin, and it's otherwise too close to tell if one is within that margin. Signs are counted likewise. A percentage is null where the mean size is within the margin. Agreement between methods doesn't show that they're right.", "quantities": [{"quantity": "the energy that passivation takes up, in eV, with atoms exchanged with their elements and the Fermi level at mid-gap in Si₀.₂₅Ge₀.₇₅", "methods_and_checks": ["Plane-wave PAW DFT, with waves that fade out about a cutoff of 510 eV and end at 561, the one k-point (¼, ¼, ¼) and 0.01 eV of Gaussian smearing. The meta-GGA r²SCAN and the screened hybrid HSE06 each relaxed all the atoms, at a fixed lattice. The learned potential PET-MAD proposed the forms. Each defect is in its lowest held charge, and a group such as OH is whole unless a note says otherwise. A layer's band edges are calculated apart, in the same functional on a k-mesh, and lined up by the potential at its inner atoms. They are the bulk material's, and lack a thin layer's confinement, though a monolayer's are those of the lone sheet. A crystal's have r²SCAN's shift from spin–orbit coupling, which nothing else has, and a glass's lie in the tails of its bands. Against 10 measured activation energies of H₂'s reaction with dangling bonds and of the H's loss, with zero-point terms, HSE06 was 0.35 eV off on average (16% of their size). That missed our marks, but beat predicting no change between like cases. The others' mean misses were: HISS 0.36 eV (17%), r²SCAN 0.39 eV (18%). At the Si and Ge of a channel, its barriers counted from H₂ in the gas were on average 0.33 eV too low (21%), and its energies to free an H atom 0.48 eV too high (18%). Some of the measured barriers count from H₂ dissolved in the oxide, which could move that first error by 0.1 eV (6%) either way. Those are all in Si, SiGe, SiC or SiO₂, and no other material's, passivant's or step's energy was checked. r²SCAN's anharmonic X–H stretches were on average 2.6% from 12 measured ones, some of them on free surfaces. That failed our check, as it did no better between like cases than predicting no change. Against 10 measured levels of dangling bonds at Si and SiC under SiO₂, HSE06 was 0.58 eV off on average (28% of the gap). That failed our check, as it did no better between like cases than predicting no change. On Si its +1/0 levels were on average 0.31 eV too low (28%), and its 0/−1 levels 0.13 eV too high (12%). On SiC those of a C adatom over a second-layer C, which may not be the measured centre, were 2.01 eV too high (62%). Against 46 measured levels of main-group defects in bulk crystals, placed in the middle of such stacks' channels, HSE06 gave a value for 43, and was 0.13 eV off on average (7% of the gap). That missed our marks, but beat predicting no change between like cases. Against 24 measured levels of transition metals placed likewise, HSE06 was 0.18 eV off on average (13% of the gap). That passed our check. Against 9 measured levels in insulators, which are less surely assigned, HSE06 gave a value for 7, and was 0.54 eV off on average (8% of the insulator's calculated gap), mostly too low. That missed our marks, but beat predicting no change between like cases. Against 36 measured valence offsets at insulators, HSE06 was 0.73 eV off on average (36% of their size), mostly too low. That missed our marks, but beat predicting no change between like cases. HSE06's isotropic hyperfine couplings were a median of 22% from 9 measured ones. That missed our marks, but beat predicting no change between like cases. For SiO₂ on relaxed Si₀.₂₅Ge₀.₇₅(001), the HSE06 barrier for electrons from Si₀.₂₅Ge₀.₇₅ into amorphous SiO₂, as a mean over its interfaces, is 0.81 eV (26%) under one laboratory's measurement. On SiO₂ on relaxed Si₀.₂₅Ge₀.₇₅(001): The alloy's order has two planes of pure Ge and two of half Ge in turn, which a trend with depth will follow."], "members": [{"member": "B in place of the Ge", "note": "At mid-gap HSE06 has the charge −1 when bare, and 0 with the passivant.", "HSE06": 1.11, "HISS": 0.99, "r²SCAN": 1.12}, {"member": "Cl", "note": "At mid-gap HSE06 has the charge −1 when bare, and 0 with the passivant. The stack was built round an H atom at this site, so a larger passivant may have less room than one that was there as the insulator grew.", "HSE06": -1.56, "HISS": -1.86, "r²SCAN": -1.71}, {"member": "F", "note": "At mid-gap HSE06 has the charge −1 when bare, and 0 with the passivant. The stack was built round an H atom at this site, so a larger passivant may have less room than one that was there as the insulator grew.", "HSE06": -3.62, "HISS": -3.99, "r²SCAN": -3.67}, {"member": "H", "note": "At mid-gap HSE06 has the charge −1 when bare, and 0 with the passivant.", "HSE06": -0.6, "HISS": -0.84, "r²SCAN": -0.53}, {"member": "N in place of the Ge", "note": "At mid-gap HSE06 has the charge −1 when bare, and 0 with the passivant. With the passivant: In HSE06's charge −1 the unpaired carrier is diffuse, with 54% of its spin near the defect and at most 13% on any atom, and the level 0/−1 lies near or past a band edge. So that may be a shallow state which this small cell confines, and whose depth it can't give.", "HSE06": -0.02, "HISS": -0.07, "r²SCAN": -0.05}, {"member": "NH₂", "note": "At mid-gap HSE06 has the charge −1 when bare, and 0 with the passivant. The stack was built round an H atom at this site, so a larger passivant may have less room than one that was there as the insulator grew.", "HSE06": -1.04, "HISS": -1.39, "r²SCAN": -1.05}, {"member": "OH", "note": "At mid-gap HSE06 has the charge −1 when bare, and 0 with the passivant. The stack was built round an H atom at this site, so a larger passivant may have less room than one that was there as the insulator grew. In HSE06's charge −1 the passivant has left the defect's own atoms, and bonds to Si4. In HSE06's charge −2 the passivant has left the defect's own atoms, and bonds to Si4. With the passivant: In HSE06's charge −1 and −2 every held start rebonded, so that the defect left the site at which it was made, or spread into the glass. A level to a charge that stayed includes that rearrangement, which needn't be undone when the carrier returns. With the passivant: In HSE06's charge −1 and −2 the defect's rebonding has left Ge5 short of a bond, about 5 Å away and 0.4 Å into the Si₀.₂₅Ge₀.₇₅ from interface 2, relaxed Si₀.₂₅Ge₀.₇₅(001) under SiO₂. A carrier on such an atom counts as staying at the defect, but the place given and the model of the images don't follow it there. ", "HSE06": -2.94, "HISS": -3.32, "r²SCAN": -2.96}, {"member": "P in place of the Ge", "note": "At mid-gap HSE06 has the charge −1 when bare, and 0 with the passivant.", "HSE06": -0.91, "HISS": -1.07, "r²SCAN": -0.83}, {"member": "SH", "note": "At mid-gap HSE06 has the charge −1 when bare, and 0 with the passivant. The stack was built round an H atom at this site, so a larger passivant may have less room than one that was there as the insulator grew. In HSE06 the passivant isn't only a cap, as it also bonds to other atoms: in charge +2 and +1, Si4. Such a charge's energies aren't those of one bond. With the passivant: In HSE06's charge +1 the defect's rebonding has left Ge5 short of a bond, about 6 Å away and 0.7 Å into the Si₀.₂₅Ge₀.₇₅ from interface 2, relaxed Si₀.₂₅Ge₀.₇₅(001) under SiO₂. In charge +1 an unpaired electron is centred there. A carrier on such an atom counts as staying at the defect, but the place given and the model of the images don't follow it there. ", "HSE06": -0.61, "HISS": -0.94}]}, {"quantity": "the level +2/+1 with the passivant, in eV over the valence edge of Si₀.₂₅Ge₀.₇₅", "methods_and_checks": ["Plane-wave PAW DFT, with waves that fade out about a cutoff of 510 eV and end at 561, the one k-point (¼, ¼, ¼) and 0.01 eV of Gaussian smearing. The meta-GGA r²SCAN and the screened hybrid HSE06 each relaxed all the atoms, at a fixed lattice. The learned potential PET-MAD proposed the forms. Each defect is in its lowest held charge, and a group such as OH is whole unless a note says otherwise. A layer's band edges are calculated apart, in the same functional on a k-mesh, and lined up by the potential at its inner atoms. They are the bulk material's, and lack a thin layer's confinement, though a monolayer's are those of the lone sheet. A crystal's have r²SCAN's shift from spin–orbit coupling, which nothing else has, and a glass's lie in the tails of its bands. Against 10 measured activation energies of H₂'s reaction with dangling bonds and of the H's loss, with zero-point terms, HSE06 was 0.35 eV off on average (16% of their size). That missed our marks, but beat predicting no change between like cases. The others' mean misses were: HISS 0.36 eV (17%), r²SCAN 0.39 eV (18%). At the Si and Ge of a channel, its barriers counted from H₂ in the gas were on average 0.33 eV too low (21%), and its energies to free an H atom 0.48 eV too high (18%). Some of the measured barriers count from H₂ dissolved in the oxide, which could move that first error by 0.1 eV (6%) either way. Those are all in Si, SiGe, SiC or SiO₂, and no other material's, passivant's or step's energy was checked. r²SCAN's anharmonic X–H stretches were on average 2.6% from 12 measured ones, some of them on free surfaces. That failed our check, as it did no better between like cases than predicting no change. Against 10 measured levels of dangling bonds at Si and SiC under SiO₂, HSE06 was 0.58 eV off on average (28% of the gap). That failed our check, as it did no better between like cases than predicting no change. On Si its +1/0 levels were on average 0.31 eV too low (28%), and its 0/−1 levels 0.13 eV too high (12%). On SiC those of a C adatom over a second-layer C, which may not be the measured centre, were 2.01 eV too high (62%). Against 46 measured levels of main-group defects in bulk crystals, placed in the middle of such stacks' channels, HSE06 gave a value for 43, and was 0.13 eV off on average (7% of the gap). That missed our marks, but beat predicting no change between like cases. Against 24 measured levels of transition metals placed likewise, HSE06 was 0.18 eV off on average (13% of the gap). That passed our check. Against 9 measured levels in insulators, which are less surely assigned, HSE06 gave a value for 7, and was 0.54 eV off on average (8% of the insulator's calculated gap), mostly too low. That missed our marks, but beat predicting no change between like cases. Against 36 measured valence offsets at insulators, HSE06 was 0.73 eV off on average (36% of their size), mostly too low. That missed our marks, but beat predicting no change between like cases. HSE06's isotropic hyperfine couplings were a median of 22% from 9 measured ones. That missed our marks, but beat predicting no change between like cases. For SiO₂ on relaxed Si₀.₂₅Ge₀.₇₅(001), the HSE06 barrier for electrons from Si₀.₂₅Ge₀.₇₅ into amorphous SiO₂, as a mean over its interfaces, is 0.81 eV (26%) under one laboratory's measurement. On SiO₂ on relaxed Si₀.₂₅Ge₀.₇₅(001): The alloy's order has two planes of pure Ge and two of half Ge in turn, which a trend with depth will follow."], "members": [{"member": "B in place of the Ge", "note": "In HSE06 these two charges are never the lowest together.", "HSE06": -0.31, "HISS": -0.29, "r²SCAN": -0.47}, {"member": "SH", "note": "In HSE06 these two charges are never the lowest together. The stack was built round an H atom at this site, so a larger passivant may have less room than one that was there as the insulator grew. In HSE06 the passivant isn't only a cap, as it also bonds to other atoms: in charge +2 and +1, Si4. Such a charge's energies aren't those of one bond. With the passivant: In HSE06's charge +1 the defect's rebonding has left Ge5 short of a bond, about 6 Å away and 0.7 Å into the Si₀.₂₅Ge₀.₇₅ from interface 2, relaxed Si₀.₂₅Ge₀.₇₅(001) under SiO₂. In charge +1 an unpaired electron is centred there. A carrier on such an atom counts as staying at the defect, but the place given and the model of the images don't follow it there. ", "HISS": -0.08}]}, {"quantity": "the level +2/0 with the passivant, in eV over the valence edge of Si₀.₂₅Ge₀.₇₅", "methods_and_checks": ["Plane-wave PAW DFT, with waves that fade out about a cutoff of 510 eV and end at 561, the one k-point (¼, ¼, ¼) and 0.01 eV of Gaussian smearing. The meta-GGA r²SCAN and the screened hybrid HSE06 each relaxed all the atoms, at a fixed lattice. The learned potential PET-MAD proposed the forms. Each defect is in its lowest held charge, and a group such as OH is whole unless a note says otherwise. A layer's band edges are calculated apart, in the same functional on a k-mesh, and lined up by the potential at its inner atoms. They are the bulk material's, and lack a thin layer's confinement, though a monolayer's are those of the lone sheet. A crystal's have r²SCAN's shift from spin–orbit coupling, which nothing else has, and a glass's lie in the tails of its bands. Against 10 measured activation energies of H₂'s reaction with dangling bonds and of the H's loss, with zero-point terms, HSE06 was 0.35 eV off on average (16% of their size). That missed our marks, but beat predicting no change between like cases. The others' mean misses were: HISS 0.36 eV (17%), r²SCAN 0.39 eV (18%). At the Si and Ge of a channel, its barriers counted from H₂ in the gas were on average 0.33 eV too low (21%), and its energies to free an H atom 0.48 eV too high (18%). Some of the measured barriers count from H₂ dissolved in the oxide, which could move that first error by 0.1 eV (6%) either way. Those are all in Si, SiGe, SiC or SiO₂, and no other material's, passivant's or step's energy was checked. r²SCAN's anharmonic X–H stretches were on average 2.6% from 12 measured ones, some of them on free surfaces. That failed our check, as it did no better between like cases than predicting no change. Against 10 measured levels of dangling bonds at Si and SiC under SiO₂, HSE06 was 0.58 eV off on average (28% of the gap). That failed our check, as it did no better between like cases than predicting no change. On Si its +1/0 levels were on average 0.31 eV too low (28%), and its 0/−1 levels 0.13 eV too high (12%). On SiC those of a C adatom over a second-layer C, which may not be the measured centre, were 2.01 eV too high (62%). Against 46 measured levels of main-group defects in bulk crystals, placed in the middle of such stacks' channels, HSE06 gave a value for 43, and was 0.13 eV off on average (7% of the gap). That missed our marks, but beat predicting no change between like cases. Against 24 measured levels of transition metals placed likewise, HSE06 was 0.18 eV off on average (13% of the gap). That passed our check. Against 9 measured levels in insulators, which are less surely assigned, HSE06 gave a value for 7, and was 0.54 eV off on average (8% of the insulator's calculated gap), mostly too low. That missed our marks, but beat predicting no change between like cases. Against 36 measured valence offsets at insulators, HSE06 was 0.73 eV off on average (36% of their size), mostly too low. That missed our marks, but beat predicting no change between like cases. HSE06's isotropic hyperfine couplings were a median of 22% from 9 measured ones. That missed our marks, but beat predicting no change between like cases. For SiO₂ on relaxed Si₀.₂₅Ge₀.₇₅(001), the HSE06 barrier for electrons from Si₀.₂₅Ge₀.₇₅ into amorphous SiO₂, as a mean over its interfaces, is 0.81 eV (26%) under one laboratory's measurement. On SiO₂ on relaxed Si₀.₂₅Ge₀.₇₅(001): The alloy's order has two planes of pure Ge and two of half Ge in turn, which a trend with depth will follow."], "members": [{"member": "B in place of the Ge", "HSE06": -1.56, "HISS": -1.51, "TASK": -1.76, "r²SCAN": -1.71}, {"member": "SH", "note": "The stack was built round an H atom at this site, so a larger passivant may have less room than one that was there as the insulator grew. In HSE06 the passivant isn't only a cap, as it also bonds to other atoms: in charge +2 and +1, Si4. Such a charge's energies aren't those of one bond. With the passivant: In HSE06's charge +1 the defect's rebonding has left Ge5 short of a bond, about 6 Å away and 0.7 Å into the Si₀.₂₅Ge₀.₇₅ from interface 2, relaxed Si₀.₂₅Ge₀.₇₅(001) under SiO₂. In charge +1 an unpaired electron is centred there. A carrier on such an atom counts as staying at the defect, but the place given and the model of the images don't follow it there. ", "r²SCAN": -0.87}]}, {"quantity": "the level +1/0 with the passivant, in eV over the valence edge of Si₀.₂₅Ge₀.₇₅", "methods_and_checks": ["Plane-wave PAW DFT, with waves that fade out about a cutoff of 510 eV and end at 561, the one k-point (¼, ¼, ¼) and 0.01 eV of Gaussian smearing. The meta-GGA r²SCAN and the screened hybrid HSE06 each relaxed all the atoms, at a fixed lattice. The learned potential PET-MAD proposed the forms. Each defect is in its lowest held charge, and a group such as OH is whole unless a note says otherwise. A layer's band edges are calculated apart, in the same functional on a k-mesh, and lined up by the potential at its inner atoms. They are the bulk material's, and lack a thin layer's confinement, though a monolayer's are those of the lone sheet. A crystal's have r²SCAN's shift from spin–orbit coupling, which nothing else has, and a glass's lie in the tails of its bands. Against 10 measured activation energies of H₂'s reaction with dangling bonds and of the H's loss, with zero-point terms, HSE06 was 0.35 eV off on average (16% of their size). That missed our marks, but beat predicting no change between like cases. The others' mean misses were: HISS 0.36 eV (17%), r²SCAN 0.39 eV (18%). At the Si and Ge of a channel, its barriers counted from H₂ in the gas were on average 0.33 eV too low (21%), and its energies to free an H atom 0.48 eV too high (18%). Some of the measured barriers count from H₂ dissolved in the oxide, which could move that first error by 0.1 eV (6%) either way. Those are all in Si, SiGe, SiC or SiO₂, and no other material's, passivant's or step's energy was checked. r²SCAN's anharmonic X–H stretches were on average 2.6% from 12 measured ones, some of them on free surfaces. That failed our check, as it did no better between like cases than predicting no change. Against 10 measured levels of dangling bonds at Si and SiC under SiO₂, HSE06 was 0.58 eV off on average (28% of the gap). That failed our check, as it did no better between like cases than predicting no change. On Si its +1/0 levels were on average 0.31 eV too low (28%), and its 0/−1 levels 0.13 eV too high (12%). On SiC those of a C adatom over a second-layer C, which may not be the measured centre, were 2.01 eV too high (62%). Against 46 measured levels of main-group defects in bulk crystals, placed in the middle of such stacks' channels, HSE06 gave a value for 43, and was 0.13 eV off on average (7% of the gap). That missed our marks, but beat predicting no change between like cases. Against 24 measured levels of transition metals placed likewise, HSE06 was 0.18 eV off on average (13% of the gap). That passed our check. Against 9 measured levels in insulators, which are less surely assigned, HSE06 gave a value for 7, and was 0.54 eV off on average (8% of the insulator's calculated gap), mostly too low. That missed our marks, but beat predicting no change between like cases. Against 36 measured valence offsets at insulators, HSE06 was 0.73 eV off on average (36% of their size), mostly too low. That missed our marks, but beat predicting no change between like cases. HSE06's isotropic hyperfine couplings were a median of 22% from 9 measured ones. That missed our marks, but beat predicting no change between like cases. For SiO₂ on relaxed Si₀.₂₅Ge₀.₇₅(001), the HSE06 barrier for electrons from Si₀.₂₅Ge₀.₇₅ into amorphous SiO₂, as a mean over its interfaces, is 0.81 eV (26%) under one laboratory's measurement. On SiO₂ on relaxed Si₀.₂₅Ge₀.₇₅(001): The alloy's order has two planes of pure Ge and two of half Ge in turn, which a trend with depth will follow."], "members": [{"member": "B in place of the Ge", "note": "In HSE06 these two charges are never the lowest together.", "HSE06": -2.8, "HISS": -2.72, "TASK": -2.97, "r²SCAN": -2.95}, {"member": "SH", "note": "In HSE06 these two charges are never the lowest together. The stack was built round an H atom at this site, so a larger passivant may have less room than one that was there as the insulator grew. In HSE06 the passivant isn't only a cap, as it also bonds to other atoms: in charge +2 and +1, Si4. Such a charge's energies aren't those of one bond. With the passivant: In HSE06's charge +1 the defect's rebonding has left Ge5 short of a bond, about 6 Å away and 0.7 Å into the Si₀.₂₅Ge₀.₇₅ from interface 2, relaxed Si₀.₂₅Ge₀.₇₅(001) under SiO₂. In charge +1 an unpaired electron is centred there. A carrier on such an atom counts as staying at the defect, but the place given and the model of the images don't follow it there. ", "HSE06": -1.19, "HISS": -1.01, "TASK": -1.68, "r²SCAN": -1.36}], "agreement": {"margin": 0.05, "HISS against HSE06": {"on_each_member's_sign": {"agree": 2, "disagree": 0}, "on_each_pair's_order": {"agree": 1, "disagree": 0}, "mean_difference": 0.13, "mean_absolute_difference_as_percent_of_the_mean_size": 6.5, "mean_absolute_difference_in_changes_between_members_as_percent_of_their_mean_size": 6.2}, "TASK against HSE06": {"on_each_member's_sign": {"agree": 2, "disagree": 0}, "on_each_pair's_order": {"agree": 1, "disagree": 0}, "mean_difference": -0.33, "mean_absolute_difference_as_percent_of_the_mean_size": 16.5, "mean_absolute_difference_in_changes_between_members_as_percent_of_their_mean_size": 19.9}, "r²SCAN against HSE06": {"on_each_member's_sign": {"agree": 2, "disagree": 0}, "on_each_pair's_order": {"agree": 1, "disagree": 0}, "mean_difference": -0.16, "mean_absolute_difference_as_percent_of_the_mean_size": 8.0, "mean_absolute_difference_in_changes_between_members_as_percent_of_their_mean_size": 1.2}}}, {"quantity": "the level 0/−1 with the passivant, in eV over the valence edge of Si₀.₂₅Ge₀.₇₅", "methods_and_checks": ["Plane-wave PAW DFT, with waves that fade out about a cutoff of 510 eV and end at 561, the one k-point (¼, ¼, ¼) and 0.01 eV of Gaussian smearing. The meta-GGA r²SCAN and the screened hybrid HSE06 each relaxed all the atoms, at a fixed lattice. The learned potential PET-MAD proposed the forms. Each defect is in its lowest held charge, and a group such as OH is whole unless a note says otherwise. A layer's band edges are calculated apart, in the same functional on a k-mesh, and lined up by the potential at its inner atoms. They are the bulk material's, and lack a thin layer's confinement, though a monolayer's are those of the lone sheet. A crystal's have r²SCAN's shift from spin–orbit coupling, which nothing else has, and a glass's lie in the tails of its bands. Against 10 measured activation energies of H₂'s reaction with dangling bonds and of the H's loss, with zero-point terms, HSE06 was 0.35 eV off on average (16% of their size). That missed our marks, but beat predicting no change between like cases. The others' mean misses were: HISS 0.36 eV (17%), r²SCAN 0.39 eV (18%). At the Si and Ge of a channel, its barriers counted from H₂ in the gas were on average 0.33 eV too low (21%), and its energies to free an H atom 0.48 eV too high (18%). Some of the measured barriers count from H₂ dissolved in the oxide, which could move that first error by 0.1 eV (6%) either way. Those are all in Si, SiGe, SiC or SiO₂, and no other material's, passivant's or step's energy was checked. r²SCAN's anharmonic X–H stretches were on average 2.6% from 12 measured ones, some of them on free surfaces. That failed our check, as it did no better between like cases than predicting no change. Against 10 measured levels of dangling bonds at Si and SiC under SiO₂, HSE06 was 0.58 eV off on average (28% of the gap). That failed our check, as it did no better between like cases than predicting no change. On Si its +1/0 levels were on average 0.31 eV too low (28%), and its 0/−1 levels 0.13 eV too high (12%). On SiC those of a C adatom over a second-layer C, which may not be the measured centre, were 2.01 eV too high (62%). Against 46 measured levels of main-group defects in bulk crystals, placed in the middle of such stacks' channels, HSE06 gave a value for 43, and was 0.13 eV off on average (7% of the gap). That missed our marks, but beat predicting no change between like cases. Against 24 measured levels of transition metals placed likewise, HSE06 was 0.18 eV off on average (13% of the gap). That passed our check. Against 9 measured levels in insulators, which are less surely assigned, HSE06 gave a value for 7, and was 0.54 eV off on average (8% of the insulator's calculated gap), mostly too low. That missed our marks, but beat predicting no change between like cases. Against 36 measured valence offsets at insulators, HSE06 was 0.73 eV off on average (36% of their size), mostly too low. That missed our marks, but beat predicting no change between like cases. HSE06's isotropic hyperfine couplings were a median of 22% from 9 measured ones. That missed our marks, but beat predicting no change between like cases. For SiO₂ on relaxed Si₀.₂₅Ge₀.₇₅(001), the HSE06 barrier for electrons from Si₀.₂₅Ge₀.₇₅ into amorphous SiO₂, as a mean over its interfaces, is 0.81 eV (26%) under one laboratory's measurement. On SiO₂ on relaxed Si₀.₂₅Ge₀.₇₅(001): The alloy's order has two planes of pure Ge and two of half Ge in turn, which a trend with depth will follow."], "members": [{"member": "B in place of the Ge", "HSE06": 0.49, "HISS": 0.73, "TASK": 0.33, "r²SCAN": 0.19}, {"member": "N in place of the Ge", "note": "With the passivant: In HSE06's charge −1 the unpaired carrier is diffuse, with 54% of its spin near the defect and at most 13% on any atom, and the level 0/−1 lies near or past a band edge. So that may be a shallow state which this small cell confines, and whose depth it can't give.", "HSE06": 0.96, "HISS": 1.27, "TASK": 0.94}, {"member": "OH", "note": "In HSE06 these two charges are never the lowest together. The stack was built round an H atom at this site, so a larger passivant may have less room than one that was there as the insulator grew. In HSE06's charge −1 the passivant has left the defect's own atoms, and bonds to Si4. In HSE06's charge −2 the passivant has left the defect's own atoms, and bonds to Si4. With the passivant: In HSE06's charge −1 and −2 every held start rebonded, so that the defect left the site at which it was made, or spread into the glass. A level to a charge that stayed includes that rearrangement, which needn't be undone when the carrier returns. With the passivant: In HSE06's charge −1 and −2 the defect's rebonding has left Ge5 short of a bond, about 5 Å away and 0.4 Å into the Si₀.₂₅Ge₀.₇₅ from interface 2, relaxed Si₀.₂₅Ge₀.₇₅(001) under SiO₂. A carrier on such an atom counts as staying at the defect, but the place given and the model of the images don't follow it there. ", "HSE06": 1.41, "HISS": 1.65, "TASK": 1.43, "r²SCAN": 1.05}], "agreement": {"margin": 0.05, "HISS against HSE06": {"on_each_member's_sign": {"agree": 3, "disagree": 0}, "on_each_pair's_order": {"agree": 3, "disagree": 0}, "mean_difference": 0.263, "mean_absolute_difference_as_percent_of_the_mean_size": 27.6, "mean_absolute_difference_in_changes_between_members_as_percent_of_their_mean_size": 7.6}, "TASK against HSE06": {"on_each_member's_sign": {"agree": 3, "disagree": 0}, "on_each_pair's_order": {"agree": 3, "disagree": 0}, "mean_difference": -0.0533, "mean_absolute_difference_as_percent_of_the_mean_size": 7.0, "mean_absolute_difference_in_changes_between_members_as_percent_of_their_mean_size": 19.6}, "r²SCAN against HSE06": {"on_each_member's_sign": {"agree": 2, "disagree": 0}, "on_each_pair's_order": {"agree": 1, "disagree": 0}, "mean_difference": -0.33, "mean_absolute_difference_as_percent_of_the_mean_size": 34.7, "mean_absolute_difference_in_changes_between_members_as_percent_of_their_mean_size": 6.5}}}, {"quantity": "the binding energy against the free atoms or radicals, in eV, with the Fermi level at mid-gap in Si₀.₂₅Ge₀.₇₅", "methods_and_checks": ["Plane-wave PAW DFT, with waves that fade out about a cutoff of 510 eV and end at 561, the one k-point (¼, ¼, ¼) and 0.01 eV of Gaussian smearing. The meta-GGA r²SCAN and the screened hybrid HSE06 each relaxed all the atoms, at a fixed lattice. The learned potential PET-MAD proposed the forms. Each defect is in its lowest held charge, and a group such as OH is whole unless a note says otherwise. A layer's band edges are calculated apart, in the same functional on a k-mesh, and lined up by the potential at its inner atoms. They are the bulk material's, and lack a thin layer's confinement, though a monolayer's are those of the lone sheet. A crystal's have r²SCAN's shift from spin–orbit coupling, which nothing else has, and a glass's lie in the tails of its bands. Against 10 measured activation energies of H₂'s reaction with dangling bonds and of the H's loss, with zero-point terms, HSE06 was 0.35 eV off on average (16% of their size). That missed our marks, but beat predicting no change between like cases. The others' mean misses were: HISS 0.36 eV (17%), r²SCAN 0.39 eV (18%). At the Si and Ge of a channel, its barriers counted from H₂ in the gas were on average 0.33 eV too low (21%), and its energies to free an H atom 0.48 eV too high (18%). Some of the measured barriers count from H₂ dissolved in the oxide, which could move that first error by 0.1 eV (6%) either way. Those are all in Si, SiGe, SiC or SiO₂, and no other material's, passivant's or step's energy was checked. r²SCAN's anharmonic X–H stretches were on average 2.6% from 12 measured ones, some of them on free surfaces. That failed our check, as it did no better between like cases than predicting no change. Against 10 measured levels of dangling bonds at Si and SiC under SiO₂, HSE06 was 0.58 eV off on average (28% of the gap). That failed our check, as it did no better between like cases than predicting no change. On Si its +1/0 levels were on average 0.31 eV too low (28%), and its 0/−1 levels 0.13 eV too high (12%). On SiC those of a C adatom over a second-layer C, which may not be the measured centre, were 2.01 eV too high (62%). Against 46 measured levels of main-group defects in bulk crystals, placed in the middle of such stacks' channels, HSE06 gave a value for 43, and was 0.13 eV off on average (7% of the gap). That missed our marks, but beat predicting no change between like cases. Against 24 measured levels of transition metals placed likewise, HSE06 was 0.18 eV off on average (13% of the gap). That passed our check. Against 9 measured levels in insulators, which are less surely assigned, HSE06 gave a value for 7, and was 0.54 eV off on average (8% of the insulator's calculated gap), mostly too low. That missed our marks, but beat predicting no change between like cases. Against 36 measured valence offsets at insulators, HSE06 was 0.73 eV off on average (36% of their size), mostly too low. That missed our marks, but beat predicting no change between like cases. HSE06's isotropic hyperfine couplings were a median of 22% from 9 measured ones. That missed our marks, but beat predicting no change between like cases. For SiO₂ on relaxed Si₀.₂₅Ge₀.₇₅(001), the HSE06 barrier for electrons from Si₀.₂₅Ge₀.₇₅ into amorphous SiO₂, as a mean over its interfaces, is 0.81 eV (26%) under one laboratory's measurement. On SiO₂ on relaxed Si₀.₂₅Ge₀.₇₅(001): The alloy's order has two planes of pure Ge and two of half Ge in turn, which a trend with depth will follow."], "members": [{"member": "Cl", "note": "At mid-gap HSE06 has the charge −1 when bare, and 0 with the passivant. The stack was built round an H atom at this site, so a larger passivant may have less room than one that was there as the insulator grew.", "HSE06": 2.87, "HISS": 3.07, "r²SCAN": 3.0}, {"member": "F", "note": "At mid-gap HSE06 has the charge −1 when bare, and 0 with the passivant. The stack was built round an H atom at this site, so a larger passivant may have less room than one that was there as the insulator grew.", "HSE06": 4.4, "HISS": 4.64, "r²SCAN": 4.53}, {"member": "H", "note": "At mid-gap HSE06 has the charge −1 when bare, and 0 with the passivant.", "HSE06": 2.87, "HISS": 3.1, "r²SCAN": 2.86}, {"member": "NH₂", "note": "At mid-gap HSE06 has the charge −1 when bare, and 0 with the passivant. The stack was built round an H atom at this site, so a larger passivant may have less room than one that was there as the insulator grew.", "HSE06": 2.52, "HISS": 2.74, "r²SCAN": 2.54}, {"member": "OH", "note": "At mid-gap HSE06 has the charge −1 when bare, and 0 with the passivant. The stack was built round an H atom at this site, so a larger passivant may have less room than one that was there as the insulator grew. In HSE06's charge −1 the passivant has left the defect's own atoms, and bonds to Si4. In HSE06's charge −2 the passivant has left the defect's own atoms, and bonds to Si4. With the passivant: In HSE06's charge −1 and −2 every held start rebonded, so that the defect left the site at which it was made, or spread into the glass. A level to a charge that stayed includes that rearrangement, which needn't be undone when the carrier returns. With the passivant: In HSE06's charge −1 and −2 the defect's rebonding has left Ge5 short of a bond, about 5 Å away and 0.4 Å into the Si₀.₂₅Ge₀.₇₅ from interface 2, relaxed Si₀.₂₅Ge₀.₇₅(001) under SiO₂. A carrier on such an atom counts as staying at the defect, but the place given and the model of the images don't follow it there. ", "HSE06": 3.33, "HISS": 3.55, "r²SCAN": 3.41}, {"member": "SH", "note": "At mid-gap HSE06 has the charge −1 when bare, and 0 with the passivant. The stack was built round an H atom at this site, so a larger passivant may have less room than one that was there as the insulator grew. In HSE06 the passivant isn't only a cap, as it also bonds to other atoms: in charge +2 and +1, Si4. Such a charge's energies aren't those of one bond. With the passivant: In HSE06's charge +1 the defect's rebonding has left Ge5 short of a bond, about 6 Å away and 0.7 Å into the Si₀.₂₅Ge₀.₇₅ from interface 2, relaxed Si₀.₂₅Ge₀.₇₅(001) under SiO₂. In charge +1 an unpaired electron is centred there. A carrier on such an atom counts as staying at the defect, but the place given and the model of the images don't follow it there. ", "HSE06": 1.95, "HISS": 2.17, "r²SCAN": 2.08}], "agreement": {"margin": 0.05, "all methods": {"on_each_member's_sign": {"agree": 6, "disagree": 0}, "on_each_pair's_order": {"agree": 14, "disagree": 0, "too_close_to_tell": 1}}, "HISS against HSE06": {"on_each_member's_sign": {"agree": 6, "disagree": 0}, "on_each_pair's_order": {"agree": 14, "disagree": 0, "too_close_to_tell": 1}, "mean_difference": 0.222, "mean_absolute_difference_as_percent_of_the_mean_size": 7.4, "mean_absolute_difference_in_changes_between_members_as_percent_of_their_mean_size": 1.6}, "r²SCAN against HSE06": {"on_each_member's_sign": {"agree": 6, "disagree": 0}, "on_each_pair's_order": {"agree": 14, "disagree": 0, "too_close_to_tell": 1}, "mean_difference": 0.08, "mean_absolute_difference_as_percent_of_the_mean_size": 2.8, "mean_absolute_difference_in_changes_between_members_as_percent_of_their_mean_size": 7.4}}}, {"quantity": "the level −1/−2 with the passivant, in eV over the valence edge of Si₀.₂₅Ge₀.₇₅", "methods_and_checks": ["Plane-wave PAW DFT, with waves that fade out about a cutoff of 510 eV and end at 561, the one k-point (¼, ¼, ¼) and 0.01 eV of Gaussian smearing. The meta-GGA r²SCAN and the screened hybrid HSE06 each relaxed all the atoms, at a fixed lattice. The learned potential PET-MAD proposed the forms. Each defect is in its lowest held charge, and a group such as OH is whole unless a note says otherwise. A layer's band edges are calculated apart, in the same functional on a k-mesh, and lined up by the potential at its inner atoms. They are the bulk material's, and lack a thin layer's confinement, though a monolayer's are those of the lone sheet. A crystal's have r²SCAN's shift from spin–orbit coupling, which nothing else has, and a glass's lie in the tails of its bands. Against 10 measured activation energies of H₂'s reaction with dangling bonds and of the H's loss, with zero-point terms, HSE06 was 0.35 eV off on average (16% of their size). That missed our marks, but beat predicting no change between like cases. The others' mean misses were: HISS 0.36 eV (17%), r²SCAN 0.39 eV (18%). At the Si and Ge of a channel, its barriers counted from H₂ in the gas were on average 0.33 eV too low (21%), and its energies to free an H atom 0.48 eV too high (18%). Some of the measured barriers count from H₂ dissolved in the oxide, which could move that first error by 0.1 eV (6%) either way. Those are all in Si, SiGe, SiC or SiO₂, and no other material's, passivant's or step's energy was checked. r²SCAN's anharmonic X–H stretches were on average 2.6% from 12 measured ones, some of them on free surfaces. That failed our check, as it did no better between like cases than predicting no change. Against 10 measured levels of dangling bonds at Si and SiC under SiO₂, HSE06 was 0.58 eV off on average (28% of the gap). That failed our check, as it did no better between like cases than predicting no change. On Si its +1/0 levels were on average 0.31 eV too low (28%), and its 0/−1 levels 0.13 eV too high (12%). On SiC those of a C adatom over a second-layer C, which may not be the measured centre, were 2.01 eV too high (62%). Against 46 measured levels of main-group defects in bulk crystals, placed in the middle of such stacks' channels, HSE06 gave a value for 43, and was 0.13 eV off on average (7% of the gap). That missed our marks, but beat predicting no change between like cases. Against 24 measured levels of transition metals placed likewise, HSE06 was 0.18 eV off on average (13% of the gap). That passed our check. Against 9 measured levels in insulators, which are less surely assigned, HSE06 gave a value for 7, and was 0.54 eV off on average (8% of the insulator's calculated gap), mostly too low. That missed our marks, but beat predicting no change between like cases. Against 36 measured valence offsets at insulators, HSE06 was 0.73 eV off on average (36% of their size), mostly too low. That missed our marks, but beat predicting no change between like cases. HSE06's isotropic hyperfine couplings were a median of 22% from 9 measured ones. That missed our marks, but beat predicting no change between like cases. For SiO₂ on relaxed Si₀.₂₅Ge₀.₇₅(001), the HSE06 barrier for electrons from Si₀.₂₅Ge₀.₇₅ into amorphous SiO₂, as a mean over its interfaces, is 0.81 eV (26%) under one laboratory's measurement. On SiO₂ on relaxed Si₀.₂₅Ge₀.₇₅(001): The alloy's order has two planes of pure Ge and two of half Ge in turn, which a trend with depth will follow."], "members": [{"member": "N in place of the Ge", "note": "With the passivant: In HSE06's charge −1 the unpaired carrier is diffuse, with 54% of its spin near the defect and at most 13% on any atom, and the level 0/−1 lies near or past a band edge. So that may be a shallow state which this small cell confines, and whose depth it can't give.", "HSE06": 1.09, "HISS": 1.24, "TASK": 0.56}, {"member": "OH", "note": "In HSE06 these two charges are never the lowest together. The stack was built round an H atom at this site, so a larger passivant may have less room than one that was there as the insulator grew. In HSE06's charge −1 the passivant has left the defect's own atoms, and bonds to Si4. In HSE06's charge −2 the passivant has left the defect's own atoms, and bonds to Si4. With the passivant: In HSE06's charge −1 and −2 every held start rebonded, so that the defect left the site at which it was made, or spread into the glass. A level to a charge that stayed includes that rearrangement, which needn't be undone when the carrier returns. With the passivant: In HSE06's charge −1 and −2 the defect's rebonding has left Ge5 short of a bond, about 5 Å away and 0.4 Å into the Si₀.₂₅Ge₀.₇₅ from interface 2, relaxed Si₀.₂₅Ge₀.₇₅(001) under SiO₂. A carrier on such an atom counts as staying at the defect, but the place given and the model of the images don't follow it there. ", "HSE06": 0.71, "HISS": 0.99, "TASK": 0.56, "r²SCAN": 0.44}], "agreement": {"margin": 0.05, "HISS against HSE06": {"on_each_member's_sign": {"agree": 2, "disagree": 0}, "on_each_pair's_order": {"agree": 1, "disagree": 0}, "mean_difference": 0.215, "mean_absolute_difference_as_percent_of_the_mean_size": 23.9, "mean_absolute_difference_in_changes_between_members_as_percent_of_their_mean_size": 34.2}, "TASK against HSE06": {"on_each_member's_sign": {"agree": 2, "disagree": 0}, "on_each_pair's_order": {"agree": 0, "disagree": 0, "too_close_to_tell": 1}, "mean_difference": -0.34, "mean_absolute_difference_as_percent_of_the_mean_size": 37.8, "mean_absolute_difference_in_changes_between_members_as_percent_of_their_mean_size": 100.0}}}]}